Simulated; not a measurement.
{"material": "amorphous Al₆₉Y₃₁ oxide", "family": "silicate glasses and oxynitrides", "design": {"base": "Al", "second": "Y", "second_percent": 31, "third": null, "third_percent": 0, "fourth": null, "fourth_percent": 0, "nitrogen": 0}, "nominal_atomic_percent": {"Al": 27.6, "O": 60.0, "Y": 12.4}, "method": "One cell of this glass, which learned potentials quenched from the melt and DFT then relaxed. One cell's values scatter about the glass's. Springs kept the hot anions from pairing. So fast a quench leaves more disorder than a real glass has, and the composition may really crystallise or unmix. VASP then calculated the cells in r²SCAN+rVV10 at one k-point, without spin. A cell counts as relaxed if no force is over 0.15 eV/Å. A learned potential proposes how the ions follow a strain or a field, and directions in which it slides are pinned. That can leave one cell's modulus a fifth too high. The moduli are Voigt's averages, an upper bound. Neighbours are counted within 1.32 times the cation's usual distance to its three nearest anions, and their means are over the cations. The mean bond length averages each kind of bond's median. The formation energy is from the elements' crystals and molecules, whose runs had their own cutoff and k-meshes, with no correction. The electrons' responses are plain r²SCAN's. The spectrum is of independent electrons on a finer mesh, with the empty bands raised by HSE06's shift. Tauc's line is fitted where α is 30,000 to 200,000 per cm, and no gap is given where it ends well below the cells' lowest transitions. The index is at 633 nm, from ε∞ in a finite field, with that spectrum's dispersion.", "check_against_measurements": {"summary": "Against measurements on dense films and bulk glasses of oxides and oxynitrides, this method's mean error, and its root-mean-square error in a change, were: density 1% low and 5% (45 cases); Young's modulus 18% low and 21% (29 cases); index 1% high and 3% (34 cases); dielectric constant κ 3% low and 37% (76 cases); Tauc gap 13% low and 23% (31 cases, and 1 with no value). Over amorphous materials of all sorts, they were 1% high and 2% for 50 bond lengths, and 1% high and 13% for 53 coordination numbers. No formation energy or thermal conductivity was compared.", "properties": {"density": {"bar": "met", "least_change_taken_as_resolved": "12%"}, "Young's modulus": {"bar": "missed, with an error in a change of 21% (23% among films), against a bar of 11% and 64% for predicting no change", "least_change_taken_as_resolved": "26%"}, "refractive index": {"bar": "missed, with an error in a change of 4.1% among films, against a bar of 3.5% and 19% for predicting no change", "least_change_taken_as_resolved": "7%"}, "dielectric constant κ": {"bar": "missed, with an error in a change of 37% (45% among films), against a bar of 15% and 90% for predicting no change", "least_change_taken_as_resolved": "45%"}, "Tauc gap": {"bar": "missed, with an error in a change of 23%, against a bar of 9% and 39% for predicting no change", "least_change_taken_as_resolved": "26%"}, "mean bond length": {"bar": "missed, with an error in a change of 2.7% among films, against a bar of 2% and 22% for predicting no change", "least_change_taken_as_resolved": "4%"}, "mean coordination number": {"bar": "missed, with an error in a change of 13% (15% among films), against a bar of 10% and 69% for predicting no change", "least_change_taken_as_resolved": "17%"}}}, "atoms_in_the_cell": {"Al": 28, "O": 60, "Y": 12}, "density_g_per_cm3": 3.794, "youngs_modulus_gpa": 114.971, "mean_coordination": 4.925, "mean_bond_length_angstrom": 1.992, "formation_energy_ev_per_atom": -3.413, "bulk_modulus_gpa": 98.356, "shear_modulus_gpa": 44.044, "failures": [], "structure_from_the_learned_potential": {"cubic_cell_side_angstrom": 10.689, "positions_angstrom": {"Al": [[3.391, 0.724, 1.557], [2.302, 9.118, 2.931], [10.6, 2.555, 5.712], [5.167, 0.836, 9.589], [5.886, 5.266, 5.201], [3.834, 7.741, 5.463], [3.407, 9.326, 8.193], [7.471, 0.478, 0.8], [0.731, 0.482, 8.321], [9.774, 10.204, 6.385], [5.774, 6.524, 2.968], [6.925, 6.897, 9.309], [8.334, 7.971, 3.805], [9.938, 5.309, 3.494], [1.779, 3.05, 2.716], [3.033, 1.871, 7.737], [4.755, 5.644, 0.247], [10.544, 4.927, 7.714], [0.775, 8.708, 9.251], [10.085, 10.323, 3.597], [10.11, 4.266, 1.295], [7.533, 1.388, 5.355], [8.417, 6.725, 6.349], [7.804, 3.727, 6.888], [5.181, 3.252, 7.392], [8.434, 2.262, 2.701], [8.511, 0.089, 9.096], [5.877, 0.356, 3.459]], "O": [[9.915, 3.149, 0.055], [6.506, 3.974, 8.294], [3.093, 9.044, 4.544], [0.691, 3.869, 6.561], [8.85, 10.228, 0.145], [1.208, 10.272, 9.93], [2.66, 6.52, 6.022], [6.055, 4.858, 3.484], [7.047, 8.405, 10.25], [1.185, 10.461, 3.116], [8.935, 0.268, 4.914], [3.09, 2.163, 6.02], [0.275, 0.983, 6.521], [0.094, 7.748, 10.521], [7.497, 2.216, 1.191], [4.512, 1.426, 0.402], [9.037, 4.128, 8.1], [1.685, 1.905, 8.851], [1.091, 5.226, 8.932], [6.527, 2.524, 6.316], [4.755, 1.59, 8.106], [10.101, 6.453, 6.868], [7.37, 7.302, 7.696], [8.857, 2.761, 5.64], [3.319, 3.712, 3.213], [0.101, 9.351, 5.15], [2.532, 10.666, 7.452], [1.011, 2.416, 4.231], [7.895, 8.247, 5.458], [4.732, 6.817, 1.604], [6.97, 1.864, 3.637], [0.829, 5.201, 4.153], [10.604, 9.472, 7.887], [4.391, 8.46, 6.971], [8.194, 10.428, 7.404], [5.691, 4.255, 0.576], [5.204, 6.922, 4.661], [4.3, 1.039, 3.08], [6.929, 0.746, 9.76], [3.065, 5.481, 10.596], [6.403, 10.289, 1.906], [7.463, 5.252, 5.942], [4.674, 4.576, 6.199], [9.266, 3.801, 2.822], [1.991, 1.824, 1.404], [1.164, 4.251, 1.516], [6.243, 10.612, 5.098], [7.975, 5.929, 10.336], [5.168, 6.607, 9.511], [9.561, 0.976, 2.434], [9.249, 6.575, 4.403], [7.178, 7.453, 2.599], [2.348, 8.034, 8.765], [4.603, 9.849, 9.386], [9.341, 8.933, 2.782], [3.496, 3.725, 8.278], [9.96, 5.965, 1.767], [1.597, 7.563, 2.872], [3.329, 9.634, 1.587], [9.877, 1.126, 9.059]], "Y": [[3.222, 6.001, 8.269], [0.73, 7.233, 5.136], [7.727, 3.789, 10.028], [1.417, 6.519, 1.062], [2.556, 4.18, 5.305], [6.512, 9.2, 6.772], [2.11, 0.416, 5.175], [5.281, 3.113, 2.345], [8.805, 7.831, 0.799], [0.006, 0.923, 0.459], [5.199, 8.768, 0.588], [1.969, 3.587, 10.079]]}}, "structure_relaxed_by_dft": {"cubic_cell_side_angstrom": 10.679, "positions_angstrom": {"Al": [[3.388, 0.716, 1.555], [2.316, 9.113, 2.935], [10.593, 2.549, 5.711], [5.164, 0.842, 9.588], [5.883, 5.26, 5.192], [3.838, 7.738, 5.459], [3.409, 9.319, 8.19], [7.469, 0.473, 0.807], [0.735, 0.472, 8.309], [9.768, 10.194, 6.372], [5.761, 6.514, 2.959], [6.919, 6.887, 9.296], [8.315, 7.978, 3.794], [9.907, 5.3, 3.501], [1.774, 3.034, 2.708], [3.026, 1.881, 7.739], [4.742, 5.632, 0.251], [10.531, 4.929, 7.702], [0.773, 8.688, 9.245], [10.091, 10.314, 3.589], [10.092, 4.274, 1.29], [7.528, 1.381, 5.352], [8.407, 6.724, 6.325], [7.792, 3.72, 6.882], [5.171, 3.246, 7.379], [8.429, 2.251, 2.706], [8.497, 0.093, 9.086], [5.862, 0.348, 3.467]], "O": [[9.93, 3.163, 0.038], [6.498, 3.975, 8.283], [3.124, 9.055, 4.539], [0.694, 3.865, 6.558], [8.847, 10.222, 0.142], [1.206, 10.254, 9.921], [2.655, 6.524, 6.013], [6.045, 4.851, 3.476], [7.053, 8.404, 10.223], [1.199, 10.457, 3.109], [8.936, 0.278, 4.901], [3.095, 2.169, 6.017], [0.276, 0.982, 6.521], [0.101, 7.729, 10.521], [7.504, 2.212, 1.188], [4.518, 1.429, 0.416], [9.032, 4.116, 8.089], [1.677, 1.9, 8.851], [1.092, 5.239, 8.912], [6.518, 2.514, 6.313], [4.748, 1.593, 8.106], [10.085, 6.447, 6.859], [7.364, 7.289, 7.681], [8.849, 2.758, 5.64], [3.315, 3.703, 3.201], [0.107, 9.345, 5.138], [2.531, 10.657, 7.447], [1.007, 2.411, 4.227], [7.891, 8.26, 5.453], [4.707, 6.807, 1.602], [6.958, 1.852, 3.634], [0.813, 5.198, 4.157], [10.598, 9.456, 7.874], [4.392, 8.45, 6.972], [8.196, 10.429, 7.388], [5.685, 4.245, 0.571], [5.202, 6.918, 4.654], [4.275, 1.022, 3.095], [6.923, 0.744, 9.755], [3.054, 5.461, 10.588], [6.387, 10.283, 1.908], [7.457, 5.245, 5.937], [4.668, 4.572, 6.188], [9.245, 3.798, 2.813], [1.992, 1.821, 1.39], [1.154, 4.246, 1.529], [6.238, 10.603, 5.108], [7.964, 5.919, 10.331], [5.159, 6.611, 9.515], [9.555, 0.968, 2.423], [9.213, 6.571, 4.402], [7.157, 7.459, 2.586], [2.354, 8.028, 8.769], [4.6, 9.844, 9.382], [9.34, 8.923, 2.775], [3.484, 3.719, 8.263], [9.95, 5.968, 1.78], [1.597, 7.561, 2.896], [3.336, 9.614, 1.577], [9.87, 1.12, 9.045]], "Y": [[3.21, 5.991, 8.268], [0.724, 7.223, 5.126], [7.725, 3.777, 10.012], [1.424, 6.51, 1.088], [2.555, 4.188, 5.29], [6.507, 9.192, 6.785], [2.133, 0.421, 5.167], [5.28, 3.098, 2.333], [8.804, 7.826, 0.796], [0.01, 0.933, 0.449], [5.202, 8.746, 0.578], [1.929, 3.594, 10.068]]}}, "run_times": ["melt and quench on the learned potential PET-MAD-S 1.6 (with VASP's single points, to correct its pressure), 5 runs (100 atoms): 6,288 to 6,610 s each on 4 vCPUs (AMD EPYC).", "r²SCAN+rVV10 relaxation in VASP, 6 runs (100 atoms): 213 to 367 s each on 16 vCPUs (Intel Xeon).", "r²SCAN response to a field in VASP, 4 runs (100 atoms): 639 to 1,488 s each on 16 vCPUs (AMD EPYC, Intel Xeon).", "r²SCAN+rVV10 force constants in VASP, 4 runs (100 atoms): 425 to 696 s each on 16 vCPUs (AMD EPYC).", "r²SCAN+rVV10 elastic constants in VASP, 6 runs (100 atoms): 572 to 1,170 s each on 16 vCPUs (AMD EPYC, Intel Xeon).", "HSE06 levels in VASP, 4 runs (100 atoms): 166 to 204 s each on 16 vCPUs (AMD EPYC, Intel Xeon).", "r²SCAN optical spectrum in VASP, 4 runs (100 atoms): 491 to 944 s each on 16 vCPUs (Intel Xeon).", "melt and quench on the learned potential PET-MAD-S 1.6 (100 atoms): 6,964 s on 4 vCPUs (AMD EPYC)."]}